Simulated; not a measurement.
{"formula": "ZnNiVO(PO4)2", "space_group": "Pnma", "property": "magnetic ground state among collinear orders", "method": {"name": "r²SCAN+U (U = 2.4 eV on Ni and 1 eV on V)", "program": "dft", "known_error": "On oxides and halides with a U in our tests, it told rightly whether a magnet has a net moment or is an antiferromagnet in 158 of 184, missed measured ordered moments by 0.3 μB on average, and gave an order to 10 of 11 that really have none. Its competing phases and elements may have used any of our builds. Put on one zero, their energies agreed within 0.13 meV per atom in nine of ten, but about one magnetic run in fifty ended in another state."}, "notes": ["The moments are spins alone, and a site's is that within a sphere whose radius is about 0.4 of its atom's shortest bond.", "A label such as O2 counts that element's sites, in the structure's order.", "In our tests on oxides, the gap in r²SCAN with a U missed measured ones by 0.5 eV on average, and was about as often too wide as too narrow."], "caution": "Some of these results are doubtful; see the notes after them.", "structure": {"cell": {"a": 13.941, "b": 6.179, "c": 7.365}, "sites": [["Zn", "4c", 0.2196, 0.25, 0.0682], ["Ni", "4a", 0, 0, 0], ["V", "4c", 0.1172, 0.25, 0.6486], ["P", "4c", 0.3063, 0.25, 0.6246], ["P", "4c", 0.4304, 0.25, 0.1456], ["O", "4c", 0.0111, 0.25, 0.4903], ["O", "4c", 0.0592, 0.25, 0.8514], ["O", "4c", 0.2296, 0.25, 0.4747], ["O", "4c", 0.2438, 0.25, 0.8004], ["O", "4c", 0.472, 0.25, 0.3371], ["O", "8d", 0.1396, 0.5602, 0.6209], ["O", "8d", 0.1359, 0.5361, 0.1161]], "relaxed_in": "r²SCAN+U (U = 2.4 eV on Ni and 1 eV on V)", "starting_structure": "a calculated one from the Materials Project"}, "values": {"magnetic_order": "antiferromagnetic", "kind_of_order_is_decided_in_this_method": true, "net_moment_μB_per_formula_unit": 0.0, "site_moments_μB": {"Ni": [1.7, -1.7], "V": [0.78, -0.78], "O2": [0.04, -0.04], "O5": [0.05, -0.05]}, "list_of_orders": [{"order": "the ground state's order (spins opposed in none of the Ni–Ni pairs at 3.09 Å, none of the Ni–V pairs at 3.43 Å, all of the V–V pairs at 5.00 Å and half of the Ni–V pairs at 5.66 Å)", "energy_meV_per_magnetic_atom": -1.4}, {"order": "spins opposed in none of the Ni–Ni pairs at 3.09 Å, none of the Ni–V pairs at 3.43 Å, none of the V–V pairs at 5.00 Å and all of the Ni–V pairs at 5.66 Å", "energy_meV_per_magnetic_atom": -0.8}, {"order": "parallel spins", "energy_meV_per_magnetic_atom": 0}, {"order": "spins opposed in all of the Ni–Ni pairs at 3.09 Å, half of the Ni–V pairs at 3.43 Å, all of the V–V pairs at 5.00 Å and half of the Ni–V pairs at 5.66 Å", "energy_meV_per_magnetic_atom": 10.5}, {"order": "Ni opposed to V (spins opposed in none of the Ni–Ni pairs at 3.09 Å, all of the Ni–V pairs at 3.43 Å, none of the V–V pairs at 5.00 Å and all of the Ni–V pairs at 5.66 Å)", "energy_meV_per_magnetic_atom": 17.5}]}, "ground_state": {"method": "r²SCAN+U", "program": "dft", "energy_above_hull_meV_per_atom": 38}, "notes_on_the_results": {"notes": ["By their coarse meshes of k-points, the list's energies can be several meV off.", "Spins are parallel out to 3.43 Å, and opposed in all of the V–V pairs at 5.00 Å and in all of the Ni–V pairs at 5.28 Å.", "This is the lowest state found from 33 collinear starts. The list's distances and energies, per Ni or V atom, are from rougher runs with fewer k-points, on the structure relaxed from parallel spins. With the full k-points, and relaxed only where that promised a gain, this state lies 1.4 meV per Ni or V atom below parallel spins. Relaxing this order promised next to no gain, so its structure is the one to which the parallel start relaxed. The list leaves out further states, from +3.7 up.", "The electrons with a U may settle in several states, and this is the lowest that a search found in this cell."]}}